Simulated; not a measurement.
{"formula": "Nb2W3Mo2", "space_group": "R-3m", "property": "electron–phonon coupling and superconductivity", "method": {"name": "Harmonic phonons and their coupling to the electrons by linear response in r²SCAN, without spin–orbit coupling, and then the isotropic Eliashberg equations, with an assumed μ* of 0.13, the conventional value (arXiv:cond-mat/9604124), which we take at the phonons' root mean square energy", "program": "dft", "known_error": "In our tests on 39 superconductors it gave 0.3 to 5.5 times the measured transition temperature, and typically 1.3 times, on 20 its λ was typically 1.5 times the value inferred from experiment, and a few metals that hardly superconduct, or don't, got transitions of up to 12 K."}, "notes": ["The mesh of phonons stands for a supercell 12 Å wide. The electrons' smearing of 0.4 eV, with which the phonons were calculated, can hide a weak charge-density wave. For the sums over the Fermi surface, the phonons and their coupling were interpolated onto a much denser mesh.", "With an eighth of the points on the mesh for the Fermi surface, λ comes out within 1%. The full mesh's density of states is within 3% of the converged one. The phonons' own mesh wasn't refined. At q = (0, 0, 1.5) and q = (0.5, 0, 0.5) in the reciprocal axes of the cell that is given, where a distortion would double the primitive cell, the phonons are merely interpolated, so an instability there could be missed.", "Spin–orbit coupling is left out, which may matter with W.", "A transition temperature of zero means that none was found down to 0.1 K."], "values": {"electron_phonon_coupling_lambda": 0.23, "lambda_by_the_element_that_moves": {"Nb": 0.06, "W": 0.11, "Mo": 0.06}, "three_lowest_branches_share_of_lambda_percent": 18, "most_strongly_coupled_share_of_the_zone_that_gives_half_of_lambda_percent": 45, "superconducting_temperature_K": 0.0, "superconducting_temperature_at_other_mu_star_K": {"0.10": 0, "0.16": 0}, "superconducting_temperature_anisotropic_K": 0.0, "sommerfeld_coefficient_with_phonon_enhancement_mJ_per_K2_per_mol_of_formula_units": 8.7, "states_of_both_spins_at_fermi_level_per_eV_per_atom": 0.43, "plasma_energy_eV": 6.6, "root_mean_square_fermi_speed_1e6_m_per_s": 0.8, "coupling_weighted_logarithmic_mean_phonon_energy_meV": 21, "coupling_weighted_root_mean_square_phonon_energy_meV": 23, "lambda_times_mean_square_phonon_energy_meV2": 120, "phonon_energy_below_which_half_of_lambda_lies_meV": 22, "highest_phonon_energy_meV": 33}, "structure": {"cell": {"a": 4.517, "c": 19.381}, "sites": [["Nb", "6c", 0, 0, 0.4268], ["W", "3a", 0, 0, 0], ["W", "6c", 0, 0, 0.1441], ["Mo", "6c", 0, 0, 0.2853]], "relaxed_in": "r²SCAN", "starting_structure": "a calculated one from the Alexandria database"}, "ground_state": {"method": "r²SCAN", "program": "dft", "energy_above_hull_meV_per_atom": 1, "magnetic_order": "none"}, "run_times": {"this_property": ["r²SCAN single point, 2 runs (7 atoms): 7 s (108 k-points) and 18 s (864 k-points) on 4 vCPUs (Intel Xeon).", "r²SCAN relaxation (7 atoms, 320 k-points, 5 steps): 20 s on 4 vCPUs (Intel Xeon).", "r²SCAN DFPT electron–phonon coupling with its ground state, Boltzmann resistivity and Eliashberg equations (7 atoms, 432 k-points, 16-point q-mesh, 8,192-point fine k- and q-mesh): 8.0 min on 60 vCPUs (Intel Xeon).", "Together these used 8.1 vCPU-hours."]}}